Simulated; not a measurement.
{"formula": "NaSbS2", "space_group": "C2/c", "property": "Bader charges", "method": {"name": "r²SCAN, with Bader's analysis of the density", "program": "our DFT code", "known_error": "In our tests on over 100 crystals, our DFT code's and VASP's mean charges of an element differed by 0.01 e in the median, and by about 0.3 e at most, in perchlorates, where our DFT code's match a calculation with all the electrons."}, "notes": ["A Bader charge is not an oxidation state: in a salt it's usually smaller, and in an alloy it also counts how the atoms share the space.", "Our own script averages the atoms' charges, and gives any maximum of the density on a bond between two like atoms of a non-metal or metalloid to those atoms.", "The values leave out spin–orbit coupling.", "The remaining notes are on the crystal's structure and ground state.", "The gap in r²SCAN is typically 20 to 30% too narrow, by our tests."], "structure": {"cell": {"a": 8.285, "b": 8.328, "c": 6.863, "beta": 124.58}, "sites": [["Na", "4e", 0, 0.1343, 0.25], ["Sb", "4e", 0, 0.6015, 0.25], ["S", "8f", 0.2213, 0.4114, 0.2407]], "relaxed_in": "r²SCAN", "starting_structure": "a measured one from the Crystallography Open Database"}, "values": {"mean_charges_e": {"Na": 0.87, "Sb": 1.24, "S": -1.05}, "mean_basin_volumes_Å3": {"Na": 9.7, "Sb": 23.6, "S": 32.1}}, "ground_state": {"method": "r²SCAN", "program": "our DFT code", "energy_above_hull_meV_per_atom": 0, "magnetic_order": "none"}, "notes_on_the_results": {"notes": ["The remaining notes are on the crystal's structure and ground state.", "The crystal's relaxation began in space group P-1 with 8 atoms in the primitive cell, and ended within 0.03 Å of the higher symmetry of space group C2/c."]}, "run_times": {"this_property": ["Our DFT code, r²SCAN single point with Bader charges (8 atoms, 240 k-points): 8 s on 16 vCPUs (AMD EPYC)."]}}